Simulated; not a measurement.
{"formula": "Mn4ZnInN2", "space_group": "P-6m2", "property": "plasma frequency and Fermi velocity", "method": {"name": "r²SCAN", "program": "The DFT code and BoltzTraP2 26.3.1", "known_error": "In our tests on 28 metals, its plasma frequencies missed the measured ones by 13% in the median and were mostly too high, most of all in the magnets Fe and FeSn, at 1.7 and 2.6 times the measured."}, "notes": ["BoltzTraP2 interpolated the bands from 1152 irreducible k-points. The sums over the Fermi surface are at 300 K, without spin–orbit coupling, averaged over magnetic domains. The plasma frequency is Drude's, unscreened. All electrons are taken to have one mean free path λ, which isn't calculated. Correlations that make electrons heavier are left out.", "These are the figures of the magnetic order that is given, and can change much with that order.", "The remaining notes are on the crystal's structure and ground state.", "A non-collinear magnetic order, of which none was calculated, may be lower.", "r²SCAN can give a metal moments that are too large, or that the real one lacks, and can choose the wrong order.", "r²SCAN's large moments on Mn made several metals' volumes over 5% too large in our tests."], "caution": "The crystal's structure or ground state is in some doubt; see the notes after the results.", "values": {"plasma_frequency_eV": 3.0, "rms_fermi_velocity_1e5_m_per_s": 3.88, "resistivity_times_mean_free_path_1e-16_ohm_m2": 23.8, "lowest_plasma_frequency_eV": 2.05, "highest_plasma_frequency_eV": 3.38, "resistivity_times_mean_free_path_along_best_axis_1e-16_ohm_m2": 19.4, "resistivity_times_mean_free_path_along_worst_axis_1e-16_ohm_m2": 43.3}, "structure": {"cell": {"a": 3.008, "c": 13.571}, "sites": [["Mn", "2g", 0, 0, 0.3229], ["Mn", "2h", "1/3", "2/3", 0.1557], ["Zn", "1a", 0, 0, 0], ["In", "1d", "1/3", "2/3", 0.5], ["N", "2i", "2/3", "1/3", 0.2406]], "relaxed_in": "r²SCAN", "starting_structure": "a calculated one from the Open Quantum Materials Database"}, "ground_state": {"method": "r²SCAN", "program": "dft", "energy_above_hull_meV_per_atom": 50, "magnetic_order": "antiferromagnetic"}, "notes_on_the_results": {"notes": ["The plasma frequency is 3.38 eV in the ab plane and 2.05 along c, with a root mean square of 3.00. On their own k-mesh, these sums have 0.30 states per eV and atom at the Fermi level.", "The resistivity times λ is 19.4 × 10⁻¹⁶ Ω m² in the ab plane and 43.3 along c, with a harmonic mean of 23.8.", "The remaining notes are on the crystal's structure and ground state.", "In its magnetic order, a distortion strains the crystal by up to 2.0% and shifts atoms by up to 0.09 Å, which is averaged out in the structure that is given."]}, "run_times": {"this_property": ["r²SCAN single point with band energies, 8 runs (16 atoms, 648 k-points, spin-polarised): from 38 s (bands at 80 k-points) to 3.9 min (bands at 441 k-points) on 16 vCPUs, summing to 20 min.", "BoltzTraP2, band interpolation and Boltzmann transport, 4 runs (16 atoms, 12 bands): from 4 s (80 irreducible k-points) to 15 s (1,152 irreducible k-points) on 4 vCPUs (AMD EPYC), summing to 30 s.", "Together these used 5.4 vCPU-hours."]}}